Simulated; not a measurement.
{"fragment": "RhF3", "formula": "RhF3", "face": "RhAl(110)", "about": "Part of a network of reactions for the thermal atomic layer deposition of RhAl on itself. The slab was cut from the crystal at rev-vdW-DF2's lattice (a = 2.990 Å), and is 6.4 Å thick, with its lowest 50% of atoms held and Al and Rh outermost. In rev-vdW-DF2 it had the lowest surface energy of 8 endings of 5 low-index faces that aren't polar, each in its smallest cell, at chemical potentials midway between those of the film's equilibria with its two neighbouring solids. In rev-vdW-DF2's tests of this slab with Cl, CO and an adatom, a finer k-mesh than the energies' moved an energy of adsorption by up to 0.04 eV (2.3%), a wider cell (where the site was the same) by 0.009 eV (0.5%), and more held layers by 0.06 eV (3.7%), where the percentages are of those energies' mean size.", "method": "Plane-wave PAW DFT. rev-vdW-DF2 made the structures and vibrations, from starts that learned potentials proposed, and r²SCAN+rVV10, optB88-vdW and RPBE are single points on those structures. optB88-vdW is close kin to rev-vdW-DF2, so their agreement shows little, and RPBE has no dispersion, so it binds large fragments too weakly. A star marks what is adsorbed. Each fragment is alone in its cell on a clean face, where a film that grows is crowded and rough. Energies are electronic, with no zero-point energy unless they say so. The slab is Al32Rh32, with its lowest 32 atoms held, in a cell of 1.01 nm² by 22.5 Å, with a dipole correction. Its k-mesh is 2×2 shifted for structures and 3×3 for energies, which are extrapolated from a Gaussian smearing of 0.2 eV. Each energy had a search for lower electronic states. rev-vdW-DF2's also tested for a magnet, and the other methods have spin only where it found one. Free molecules and solids were relaxed in rev-vdW-DF2 too, in cells and meshes of their own, and each method has one cutoff for them and the slab. Atoms count as bonded within 1.22 times the sum of their covalent radii plus 0.1 Å, and hollows of different stacking aren't told apart. Wavenumbers are with the slab held still, so by the reduced mass the stretch of a bond to one of its atoms is too low, by up to about half where that atom is much the lighter.", "search": "The learned potential PET-MAD relaxed 112 starts, which were made by docking it at random sites. It then tried 64 changes to the lowest. Another learned potential relaxed 144 more starts. DFT relaxed 5 of the proposed structures.", "known_errors": ["Against 9 binding energies of H, O and small molecules on Ru, Rh and Ir, derived from measurements, the mean absolute error was 0.33 eV (29% of the mean size) in rev-vdW-DF2, 0.49 (43%) in r²SCAN+rVV10, 0.33 (29%) in optB88-vdW and 0.29 (25%) in RPBE. In rev-vdW-DF2, all of them were too strong. RPBE's error is mostly that of NH₃ and two alkanes, which it binds too weakly or not at all. In rev-vdW-DF2, 7 differences between them of over 0.2 eV (0.61 on average) were 25% off, and 100% had the right sign. So rev-vdW-DF2 missed our pass mark (0.2 eV and 25%, with differences under 50% off and 85% right in sign). Trends between faces are barely tested. No measured case had a halogen, a precursor or a large ligand, or was on Mo or a compound.", "In all 26 whole reactions that were checked against tabulated enthalpies (of metal halides, carbonyls and RuO₄), all four methods put the way from the gaseous precursor to the film too far uphill, by a mean 1.6 to 1.9 eV a molecule (47% to 57% of the mean size). Their spread doesn't show this error, and how it's shared among the steps is unknown.", "A random 75 early fragments were searched again, about three times as hard and from another seed. In rev-vdW-DF2 that found a state over 0.1 eV lower (3% of a mean formation energy) in 6 of them, by at most 0.8 eV. The larger ones among them had had about 50 to 65 starts on PET-MAD, where later ones have 112."], "first_starts_that_became_something_else_on_PET-MAD": {"RhF2* + F*": 79, "Rh* + 3 F*": 10, "RhF* + 2 F*": 2}, "adsorption_energy_eV": {"reaction": "RhF3(g) → RhF3*", "unpaired_electrons_in_the_gas": 2, "rev-vdW-DF2": -5.0, "r²SCAN+rVV10": -5.14, "optB88-vdW": -5.09, "RPBE": -3.91, "range": "1.23 eV, 26% of their mean size (0.14 eV without RPBE)", "signs": "agree"}, "formation_energy_eV": {"reaction": "Rh(solid) + 3 HF(g) → RhF3* + 1.5 H2(g)", "rev-vdW-DF2": -0.17, "r²SCAN+rVV10": -0.42, "optB88-vdW": -0.53, "RPBE": 0.33, "range": "0.86 eV, 237% of their mean size (0.36 eV without RPBE)", "signs": "differ, but only by RPBE's"}, "desorption": {"about": "Whole, by detailed balance with an ideal gas, assuming that every collision sticks with no barrier, on 15 sites a nm². It may react sooner. The adsorbate's atoms vibrate harmonically on a rigid slab, with imaginary modes and those under 50 cm⁻¹ raised to that, which understates the entropy of what is loosely bound.", "°C": [200, 300, 400], "rev-vdW-DF2_zero_point_change_on_adsorbing_eV": 0.04, "free_energy_of_adsorption_at_10_Pa_eV": {"rev-vdW-DF2": [-3.56, -3.27, -2.99], "r²SCAN+rVV10": [-3.7, -3.41, -3.13], "optB88-vdW": [-3.65, -3.36, -3.08], "RPBE": [-2.47, -2.18, -1.9]}, "log10_rate_constant_per_s": {"rev-vdW-DF2": [-34.1, -25.0, -18.6], "r²SCAN+rVV10": [-35.6, -26.2, -19.7], "optB88-vdW": [-35.1, -25.8, -19.3], "RPBE": [-22.5, -15.4, -10.5], "range": [13.1, 10.8, 9.2], "range_without_RPBE": [1.5, 1.2, 1.1]}}, "in_rev-vdW-DF2": {"bonded": "Rh to 2 Al and 2 Rh; F to 1 Al (×2)", "bonds_to_the_slab_Å": {"Rh1–Rh(s)": [2.59, 2.59], "Rh1–Al(s)": [2.81, 2.81], "F2–Al(s)": [1.79], "F4–Al(s)": [1.79]}, "own_bonds_Å": {"Rh1–F2": 2.05, "Rh1–F3": 1.89, "Rh1–F4": 2.05}, "bader_charge_e": -1.38, "bader_charges_e": {"Rh1": 0.72, "F2": -0.78, "F3": -0.54, "F4": -0.78}, "work_function_eV": {"clean": 5.05, "with_it": 6.18}, "d_band_centre_of_the_bonded_atoms_when_clean_eV": -1.61, "largest_move_of_a_slab_atom_Å": 0.25, "wavenumbers_cm-1": "52 70 115 122 155 175 205 382 391 454 456 585", "poses_and_their_eV_above_it_on_the_structures_mesh": [["Rh to 2 Al and 2 Rh; F to 1 Al (×2)", 0.0], ["Rh to 2 Al and 2 Rh; F to 1 Al (×2)", 0.48], ["Rh to 2 Al and 2 Rh; F to 1 Al (×2); F to 1 Rh", 0.49]], "structure_Å": "Rh1 0.00 0.00 1.98; F2 -1.68 1.19 2.02; F3 -0.01 -0.01 3.87; F4 1.68 -1.19 2.02; Al(s) 1.80 -1.27 0.23; Al(s) -1.79 1.27 0.23; Rh(s) 0.86 1.22 -0.13; Rh(s) -0.86 -1.21 -0.14"}, "doubts": ["Some of these results are doubtful; see the notes after them."], "notes_on_the_results": {"doubts": ["In DFT 1 of its 5 starts didn't stay whole, and the lowest of those became RhF2* + F*, so this minimum may be a high and short-lived one, whose energy is no guide to how strongly the face binds it."]}, "run_times": ["a search for a fragment's poses with the learned potential PET-MAD (68 atoms): 336 s on 16 vCPUs (AMD EPYC).", "relaxations with a learned potential, and not DFT (68 atoms): 28 s on one shared H100.", "rev-vdW-DF2 relaxation of a slab, 6 runs (64 to 68 atoms): 21 to 652 s each on 16 vCPUs (AMD EPYC, Intel Xeon).", "rev-vdW-DF2 single point on a slab, with a search for lower electronic states, 3 runs (64 to 68 atoms): 12 to 139 s each on 16 vCPUs (AMD EPYC).", "r²SCAN+rVV10 single point on a slab, with a search for lower electronic states, 2 runs (64 to 68 atoms): 55 to 126 s each on 16 vCPUs (AMD EPYC, Intel Xeon).", "optB88-vdW single point on a slab, with a search for lower electronic states, 2 runs (64 to 68 atoms): 19 to 107 s each on 16 vCPUs (AMD EPYC, Intel Xeon).", "RPBE single point on a slab, with a search for lower electronic states, 2 runs (64 to 68 atoms): 16 to 17 s each on 16 vCPUs (AMD EPYC).", "rev-vdW-DF2 force constants of an adsorbate by finite differences in the DFT code (68 atoms): 200 s on 16 vCPUs (AMD EPYC)."]}